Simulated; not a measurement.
{"formula": "Sr4GaBi", "space_group": "C2/c", "property": "plasma frequency and Fermi velocity", "method": {"name": "r²SCAN", "program": "The DFT code and BoltzTraP2 26.3.1", "known_error": "In our tests on 28 metals, its plasma frequencies missed the measured ones by 13% in the median and were mostly too high, most of all in the magnets Fe and FeSn, at 1.7 and 2.6 times the measured."}, "notes": ["The sums over the Fermi surface are at 300 K, without spin–orbit coupling. The plasma frequency is Drude's, unscreened. All electrons are taken to have one mean free path λ, which isn't calculated. Correlations that make electrons heavier are left out.", "These are the figures of the magnetic order that is given, and can change much with that order."], "caution": "Some of these results are doubtful; see the notes after them.", "values": {"plasma_frequency_eV": 2.02, "rms_fermi_velocity_1e5_m_per_s": 5.91, "resistivity_times_mean_free_path_1e-16_ohm_m2": 80.1, "lowest_plasma_frequency_eV": 0.82, "highest_plasma_frequency_eV": 3.24, "resistivity_times_mean_free_path_along_best_axis_1e-16_ohm_m2": 36.5, "resistivity_times_mean_free_path_along_worst_axis_1e-16_ohm_m2": 267, "spin_polarisation_of_current_percent": -3}, "structure": {"cell": {"a": 10.421, "b": 14.965, "c": 7.292, "beta": 121.7}, "sites": [["Sr", "8f", 0.1181, 0.1742, 0.09], ["Sr", "8f", 0.2081, 0.4401, 0.2813], ["Ga", "4e", 0, 0.0007, 0.25], ["Bi", "4e", 0, 0.6351, 0.25]], "relaxed_in": "r²SCAN", "starting_structure": "a calculated one from the Alexandria database"}, "ground_state": {"method": "r²SCAN", "program": "dft", "energy_above_hull_meV_per_atom": 51, "magnetic_order": "ferromagnetic", "kind_of_order_is_decided_in_this_method": false}, "notes_on_the_results": {"notes": ["The plasma frequency is 3.24 eV along c, 1.07 normal to the bc plane and 0.82 along b, with a root mean square of 2.02.", "The resistivity times λ is 36.5 × 10⁻¹⁶ Ω m² along c, 158 normal to the bc plane and 267 along b, with a harmonic mean of 80.1.", "The mean plasma frequency is 1.41 eV for the majority spin and 1.45 eV for the minority spin, which add in squares. In these sums the two spins have 0.11 and 0.07 states per eV and atom, with root-mean-square velocities of 5.35 and 6.64 × 10⁵ m/s. With one relaxation time, the current's spin polarisation is 3%, in favour of the minority spin.", "A check of the slopes at some points suggests that the interpolation makes the plasma frequency about 3% too high.", "The remaining notes are on the crystal's structure and ground state.", "The magnetic order is undecided, since a rougher run with opposed spins, which are slight within the atomic spheres, ended near or below parallel spins and wasn't followed up. DFT often gives a metal weak moments that the real one lacks, so this one's may not be real."]}, "run_times": {"this_property": ["r²SCAN single point with band energies, 32 runs (12 atoms, 192 k-points, spin-polarised): from 51 s (bands at 361 k-points) to 6.5 min (bands at 859 k-points) on 16 vCPUs, summing to 1.7 h.", "BoltzTraP2, band interpolation and Boltzmann transport, 5 runs (12 atoms, 11 bands): from 4 s (54 irreducible k-points) to 43 s (2,575 irreducible k-points) on 4 vCPUs (AMD EPYC), summing to 65 s.", "BoltzTraP2, band interpolation and Boltzmann transport, 2 runs (12 atoms, 11 bands): 2.3 min (6,944 irreducible k-points) and 10 min (15,066 irreducible k-points) on 32 vCPUs.", "Together these used 35 vCPU-hours."]}}